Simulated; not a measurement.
{"formula": "Li2In2SiSe6", "space_group": "Cc", "property": "point defect", "of": {"defect": "P on Si's site"}, "method": {"name": "r²SCAN+rVV10 supercell at one k-point, searched from several starting structures in PBEsol, corrected for its size, and set against HSE06's band edges", "program": "VASP 6.6.1, with our DFT code for the band edges and the permittivity, and pydefect 0.10.1 for the correction"}, "notes": ["Charges from +1 to −3 were calculated, in a supercell of 66 atoms whose images lie 12.6 Å apart. There, at one mean-value k-point, away from Γ, VASP relaxed 20 defect structures with PBEsol, and then, with r²SCAN+rVV10, the best at each charge that the defect held. A relaxation stops, often at its first step in the second functional, once it is predicted to gain under 4 meV more in the first or 8 meV in the second, and that gain is counted. One that runs out of steps may have up to 50 meV left. The size correction (after Kumagai and Oba) uses a static permittivity of 8.8 to 10.7 by axis.", "The remaining notes are on the crystal's structure and ground state.", "The gap in r²SCAN+rVV10 is typically 20 to 30% too narrow, by our tests."], "caution": "Some of these results are doubtful; see the notes after them.", "structure": {"cell": {"a": 12.67, "b": 7.368, "c": 12.614, "beta": 109.92}, "sites": [["Li", "4a", 0, 0.1016, 0], ["Li", "4a", 0.2102, 0.3007, 0.6654], ["In", "4a", 0.0222, 0.4035, 0.3127], ["In", "4a", 0.3441, 0.0674, 0.0095], ["Si", "4a", 0.2749, 0.2328, 0.2516], ["Se", "4a", 0.0178, 0.2544, 0.4978], ["Se", "4a", 0.1979, 0.2638, 0.0627], ["Se", "4a", 0.2044, 0.0191, 0.8029], ["Se", "4a", 0.2305, 0.4795, 0.335], ["Se", "4a", 0.3959, 0.2364, 0.6222], ["Se", "4a", 0.4635, 0.2485, 0.3021]], "relaxed_in": "r²SCAN+rVV10", "starting_structure": "a measured one from the Crystallography Open Database"}, "values": {"host_band_gap_eV": 2.46, "stable_charges": [1, -1], "further_charges_may_be_stable": true, "transition_levels": [{"charges": "+1/-1", "above_valence_band_eV": 2.18, "below_conduction_band_eV": 0.28}], "formation_energy_with_fermi_level_at_valence_band_top_eV": {"+1": -0.82, "-1": 3.54, "-2": 6.46, "-3": 8.89}, "formation_energy_with_fermi_level_in_mid_gap_eV": 0.41, "growth_for_these_energies": {"favours_the_defect": "most", "chemical_potentials_from_elements_at_0_K_eV": {"P": -0.61, "Si": -1.62}, "in_equilibrium_with": ["solid LiInSe₂ from the Materials Project", "solid LiInP₂Se₆ (structure by analogy)"]}}, "ground_state": {"method": "r²SCAN+rVV10", "program": "our DFT code", "energy_above_hull_meV_per_atom": 0, "magnetic_order": "none"}, "notes_on_the_results": {"notes": ["Aligned by the mean electrostatic potential, HSE06's valence-band top lies 0.32 eV below r²SCAN+rVV10's, and its conduction-band bottom 0.20 eV above r²SCAN+rVV10's, whose gap is 1.94 eV with the supercell's settings. Unless it is said below, a deep level stays put while those edges move, so its depth changes by that edge's shift.", "The level (+1/−1) is where those two charges cross, but the charge 0 may be stable between them, since the search for a trapped electron found only one that has at most a quarter of its orbital on any one atom, and whose depth this method can't give. Such a carrier can still be a small polaron that one atom shares with its neighbours. By r²SCAN or r²SCAN+rVV10, with the self-interaction taken out, most that we examined had over two thirds of their orbital on seven atoms. The charge of −1 may not be stable at all, since the state at a charge of 0 may lie lower.", "At a charge of +1, it has 4 Se at 2.21 Å, where Si had 4 Se at 2.26 Å. At a charge of −1, it has 3 Se at 2.23 to 2.29 Å, where Si had 4 Se at 2.26 Å (of which 1 Se is now 3.94 Å away), and lies 1.4 Å off the site, and one Se atom has moved 0.8 Å off its site.", "At a charge of −3 it or the atoms near it can rearrange, but the best such structure that was found misses being stable by 0.44 eV where it comes nearest: it has 2 Se at 2.25 to 2.33 Å and 1 In at 2.59 Å, where Si had 4 Se at 2.26 Å (of which 2 Se are now 3.03 to 3.24 Å away), and lies 1.0 Å off the site, and one Se atom has moved 1.3 Å off its site.", "These further numbers aren't settled. A state at a charge of 0 isn't counted, since a carrier might trap itself more deeply. If it is counted, then by r²SCAN+rVV10's own states, at +1, 0, −1, −2 and −3, the metastable (+1/0) lies 0.25 eV below the conduction-band bottom. At a charge of 0 the search for a trapped electron found one that is bound by 0.42 eV, but only 21% of it lies on its leading atom. The distortion that traps the electron costs 0.53 eV, so that its light would peak at 1.50 eV.", "With the Fermi level less than 0.82 eV above the valence-band top its energy is below zero, so it would form until it had pushed the Fermi level back.", "Only the nearest neighbours are listed, so longer bonds may be left out. HSE06 often makes so wide a gap too narrow, by a few tenths of an eV or, in the widest, by over 2 eV, so levels may lie further from one edge or both than is given, and one just inside the true gap may be missed. The edges' error also passes into the formation energies of charged states, and of those with a shallow or localised carrier."], "on_the_method": {"known_error": "Twenty donors' levels were 0.15 eV from measured ones on average, but the seven deeper than 0.1 eV were 0.4 off and the worst 1.4; formation energies were 0.5 eV off for Schottky and Frenkel pairs, nearly all in halides, and a like calculation of neutral oxygen vacancies was 0.8 eV off."}}, "run_times": {"this_property": ["Our DFT code, r²SCAN single point (22 atoms, 24 k-points): 23 s on 4 vCPUs (AMD EPYC).", "Our DFT code, r²SCAN single point (22 atoms, 75 k-points): 15 s on 16 vCPUs (AMD EPYC).", "Our DFT code, r²SCAN single point with band energies (22 atoms, 24 k-points, bands at 54 k-points): 36 s on 16 vCPUs (Intel Xeon).", "Our DFT code, r²SCAN single point with band energies (22 atoms, 24 k-points, bands at 5 k-points): 22 s on 4 vCPUs (AMD EPYC).", "Our DFT code, HSE06 single point (22 atoms, 24 k-points): 2.8 min on 32 vCPUs (Intel Xeon).", "Our DFT code, r²SCAN single point with band energies (22 atoms, 32 k-points, bands at 4 k-points): 57 s on 4 vCPUs (Intel Xeon).", "Our DFT code, r²SCAN DFPT Γ-point phonons, permittivity and Born charges with their ground state (22 atoms, 30 k-points, further k-points of its own for the field's response): 7.0 min on 16 vCPUs (Intel Xeon).", "pydefect, finite-size charge corrections, 29 runs: 2 s each on 4 vCPUs (Intel Xeon), summing to 58 s.", "Its runs, timed or not, include those on the perfect crystal, and any on an element, but not those behind its hull of competing phases."]}}